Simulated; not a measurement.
{"formula": "C12H12Cl3FN4O3S", "space_group": "P1", "property": "effective masses", "method": {"name": "r²SCAN+rVV10 without spin–orbit coupling or phonons, as the bare bands' conductivity masses, averaged over each edge's carriers at 300 K", "program": "The DFT code and BoltzTraP2 26.3.1"}, "notes": ["A carrier's mass is the harmonic mean over directions.", "The distance to the next band is the least at one k-point, among the states within 0.1 eV of the edge.", "A density-of-states mass gives the effective density of states at 300 K, and can lie under the conductivity mass where a band isn't parabolic.", "Values are capped at 50 mₑ. A heavier mass is only rough, and the interpolation's noise can make it far too light.", "Coordinates of k are in the reciprocal axes of the conventional cell.", "The remaining notes are on the crystal's structure and ground state.", "In a crystal of molecules, the gap in r²SCAN+rVV10 was typically 35 to 45% narrower than by G₀W₀ in our tests."], "structure": {"cell": {"a": 7.49, "b": 8.109, "c": 13.691, "alpha": 73.94, "beta": 88.45, "gamma": 90.67}, "sites": [["C", "1a", 0, 0, 0], ["C", "1a", 0.0052, 0.4585, 0.8247], ["C", "1a", 0.0264, 0.3754, 0.1951], ["C", "1a", 0.0528, 0.1402, 0.9137], ["C", "1a", 0.1424, 0.0142, 0.7722], ["C", "1a", 0.1841, 0.1165, 0.8364], ["C", "1a", 0.2669, -0.0022, 0.6978], ["C", "1a", 0.2882, 0.7096, 0.2521], ["C", "1a", 0.3505, 0.1996, 0.8253], ["C", "1a", 0.3783, 0.4401, 0.5055], ["C", "1a", 0.4334, 0.0788, 0.6876], ["C", "1a", 0.4372, 0.5494, 0.5604], ["C", "1a", 0.4725, 0.1795, 0.7516], ["C", "1a", 0.493, 0.3908, 0.4368], ["C", "1a", 0.5518, 0.8291, 0.9745], ["C", "1a", 0.6113, 0.6127, 0.544], ["C", "1a", 0.668, 0.4573, 0.4201], ["C", "1a", 0.7256, 0.5703, 0.4738], ["C", "1a", 0.7914, 0.4182, 0.3436], ["C", "1a", 0.8064, 0.1703, 0.0599], ["C", "1a", 0.8376, 0.5521, 0.2527], ["C", "1a", 0.8449, 0.1055, 0.4401], ["C", "1a", 0.8725, 0.2646, 0.3537], ["C", "1a", 0.9711, 0.2929, 0.906], ["H", "1a", 0.0629, 0.1331, 0.2933], ["H", "1a", 0.0228, 0.7434, 0.0709], ["H", "1a", 0.1168, 0.5285, 0.846], ["H", "1a", 0.1558, 0.8175, 0.9627], ["H", "1a", 0.1597, 0.7084, 0.2175], ["H", "1a", 0.1869, 0.4478, 0.0688], ["H", "1a", 0.2078, 0.2334, 0.1396], ["H", "1a", 0.2822, 0.6268, 0.3297], ["H", "1a", 0.3922, 0.6687, 0.2071], ["H", "1a", 0.3488, 0.581, 0.616], ["H", "1a", 0.3841, 0.2798, 0.874], ["H", "1a", 0.4664, 0.8772, 0.026], ["H", "1a", 0.529, 0.0657, 0.6297], ["H", "1a", 0.5361, 0.9039, 0.896], ["H", "1a", 0.6246, 0.3087, 0.1165], ["H", "1a", 0.641, 0.0923, 0.1845], ["H", "1a", 0.6909, 0.8322, 0.9948], ["H", "1a", 0.6826, 0.7376, 0.2872], ["H", "1a", 0.7377, 0.0263, 0.4221], ["H", "1a", 0.7656, 0.4124, 0.9616], ["H", "1a", 0.8093, 0.8059, 0.1757], ["H", "1a", 0.8613, 0.6212, 0.4623], ["H", "1a", 0.886, 0.5369, 0.8163], ["H", "1a", 0.9681, 0.0327, 0.4528], ["O", "1a", 0.1951, 0.958, 0.3259], ["O", "1a", 0.3046, 0.612, 0.9573], ["O", "1a", 0.3174, 0.0315, 0.152], ["O", "1a", 0.5139, 0.9241, 0.2939], ["O", "1a", 0.5221, 0.5165, 0.0899], ["O", "1a", 0.612, 0.5607, 0.9118], ["N", "1a", 0.0664, 0.845, 0.0123], ["N", "1a", 0.1418, 0.347, 0.127], ["N", "1a", 0.69, 0.1949, 0.1287], ["N", "1a", 0.7715, 0.7078, 0.2379], ["N", "1a", 0.8474, 0.3059, 0.9776], ["N", "1a", 0.8816, 0.0188, 0.0714], ["N", "1a", 0.9496, 0.527, 0.18], ["N", "1a", 0.9893, 0.2447, 0.2805], ["S", "1a", 0.3321, 0.9212, 0.2563], ["S", "1a", 0.4935, 0.6137, 0.9844], ["Cl", "1a", 0.1589, 0.3682, 0.5224], ["Cl", "1a", 0.2132, 0.884, 0.6133], ["Cl", "1a", 0.4206, 0.2467, 0.3745], ["Cl", "1a", 0.6789, 0.2808, 0.7387], ["Cl", "1a", 0.691, 0.7416, 0.6155], ["Cl", "1a", 0.936, 0.914, 0.7819], ["F", "1a", 0.0472, 0.4305, 0.7315], ["F", "1a", 0.7968, 0.1458, 0.529]], "relaxed_in": "r²SCAN+rVV10", "starting_structure": "a measured one from the Crystallography Open Database"}, "values": {"electron_mass_mₑ": 8.4, "electron_masses_by_direction_mₑ": {"at 8° from [11−1]": 4.3, "at 13° from [1−10]": 14, "at 13° from [111]": 18}, "electron_density_of_states_mass_mₑ": 6.2, "effective_density_of_conduction_states_at_300_K_per_cm3": 3.9e+20, "conduction_bottom_at": "Γ", "distance_to_the_next_conduction_band_eV": 0.03, "hole_mass_mₑ": 14, "hole_masses_by_direction_mₑ": {"at 3° from the normal to the bc plane": 5.7, "at 8° from b": 36, "at 8° from the normal to the ab plane": "over 50"}, "hole_density_of_states_mass_mₑ": 8.0, "effective_density_of_valence_states_at_300_K_per_cm3": 5.7e+20, "valence_top_at": "zone-boundary point k = (0.5, 0, 0)", "distance_to_the_next_valence_band_eV": 0.02}, "ground_state": {"method": "r²SCAN+rVV10", "program": "dft", "energy_above_hull_meV_per_atom": 248, "magnetic_order": "none"}, "notes_on_the_results": {"notes": ["Holes, whose edge lies at the zone-boundary point k = (0.5, 0, 0): 5.70 mₑ at 3° from the normal to the bc plane, 36.2 at 8° from b and 63 at 8° from the normal to the ab plane, with a harmonic mean of 13.7. Their density-of-states mass, with all bands and valleys, is 8.03 mₑ. At the edge's own wavevector, the next band lies 0.13 eV lower. Among the states within 0.1 eV of the edge, that vertical distance falls to about 0.02 eV."], "on_the_method": {"known_error": "We have no test on crystals of molecules or on bands as narrow as its electrons' and holes', whose masses depend strongly on the functional, and whose real carriers often hop as small polarons."}}, "run_times": {"this_property": ["r²SCAN+rVV10 single point with band energies, 5 runs (72 atoms, 12 k-points): from 58 s (bands at 38 k-points) to 8.3 min (bands at 320 k-points) on 16 vCPUs (Intel Xeon), summing to 26 min.", "BoltzTraP2, band interpolation and Boltzmann transport (72 atoms, 7 bands, 490 irreducible k-points): 4 s on 4 vCPUs (Intel Xeon).", "Together these used 7.0 vCPU-hours."]}}